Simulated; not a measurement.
{"material": "RhPb on SiGe(001)", "family": "metallic compounds on silicon and germanium", "design": {"semiconductor": "SiGe", "face": "(001)", "contact": "RhPb"}, "name": "RhPb on SiGe(001)", "semiconductor": "SiGe", "semiconductor_face": "(001)", "contact": "RhPb", "contact_structure": "relaxed from COD 1537877", "contact_space_group": "P6/mmm", "spin": "none, so any magnetic order is left out", "terminating_element": null, "segregated_element": null, "method": "Periodic cells of alternating semiconductor and contact, each with two interfaces and its own orientation of the contact, which takes the strain. The learned potential PET-MAD chose each cell's endings and arrangement. Our DFT code then relaxed all but the semiconductor's middle in r²SCAN (PAW, 480 eV). A barrier joins r²SCAN's Fermi level to the bulk's HSE06 band edges through the electrostatic potential in that middle, with spin–orbit coupling in the valence edge. It and the interface energy are means of the cell's two interfaces. The interface energy is against the bulk semiconductor and the strained contact, whose strain energy is the learned potential's, at the chemical potentials given, which are in the middle of any range that is left free, and against the pure element for any added atoms. That with no reservoir has each cell at the potentials that favour it least, of those that the two crystals allow. A relaxation has settled once its forces are under 0.12 eV/Å and the next step promises under 0.03 eV, or once they are under 0.35 eV/Å and two steps have gained under 0.03 eV.", "check_against_measurements": {"summary": "This method failed its comparison with measurements on such contacts. Against published barriers of 12 compound contacts on Si and Ge, half of them sputtered nitrides and most with one reading, it was 0.30 eV off (root mean square). The difference between two contacts was 0.36 eV off, which is worse than the 0.26 eV of predicting none, and had the right sign in only 7 of 18 pairs that differ by 0.2 eV or more. Three of the nitrides, including the worst miss, had an amorphous layer at the interface, which the calculation lacks, but it fails without them too. SiGe and interface energies are unchecked. So these values are this method's, and aren't known to be a real contact's.", "properties": {}}, "notes": ["every interface is clean and at 0 K; the search lets the outer 3 to 4 Å of each crystal mix, which for a reactive metal can take up most or all of the contact, as that may be only 11 Å thick", "the search is short and can miss the lowest arrangement, and the barriers have no image lowering or band bending", "the k-mesh is shifted to leave out the zone's centre, so states at a band's very edge aren't sampled; a negative barrier means that the Fermi level lies in the band, and its size is rough", "VASP supplied the band edges' small steps from the k-mesh to the true extrema, and the spin–orbit shift", "SiGe is an ordered crystal, which stands for the alloy with equal parts"], "caution": "Some of these results are doubtful; see the notes after them.", "electron_barrier_eV": 0.8, "hole_barrier_eV": 0.24, "hse06_band_gap_eV": 1.03, "interface_energy_J_per_m2": -1.01, "interface_energy_with_no_reservoir_J_per_m2": -0.84, "values_are": "means over the cells", "cells_without_a_result": 0, "barrier_standard_error_eV": 0.14, "barrier_standard_error_is": "from the 0.14 eV by which such a contact's cells usually scatter", "chemical_potentials_against_the_elements_eV": {"Si": 0.01, "Ge": 0.01, "Rh": -0.15, "Pb": -0.15}, "cells": [{"contact_face": "(0001)", "contact_strains_percent": [-2.8, -6.5], "area_angstrom2": 76.9, "formula": "Ge45Pb30Rh40Si50", "electron_barrier_eV": 0.8, "hole_barrier_eV": 0.24, "interface_energy_J_per_m2": -1.01, "rough_electron_barriers_at_the_semiconductors_upper_and_lower_faces_from_the_field_in_its_middle_eV": [0.7, 0.89], "k_mesh": [6, 2, 1], "largest_force_eV_per_angstrom": 0.292, "relaxation_settled": true, "thickest_mixed_layer_angstrom": 2.4, "contact_atoms": 70, "contact_atoms_over_3.6_angstrom_from_the_semiconductors": 39, "structure_from_the_learned_potential": {"lattice_angstrom": [[3.921, 3.921, 0.0], [-11.762, 7.841, 0.0], [5.801, -3.253, 43.025]], "species": ["Pb", "Pb", "Pb", "Pb", "Pb", "Pb", "Pb", "Pb", "Rh", "Rh", "Pb", "Rh", "Rh", "Rh", "Rh", "Si", "Si", "Si", "Si", "Si", "Rh", "Rh", "Rh", "Ge", "Rh", "Ge", "Rh", "Ge", "Ge", "Ge", "Si", "Si", "Si", "Si", "Si", "Ge", "Ge", "Ge", "Ge", "Ge", "Si", "Si", "Si", "Si", "Si", "Ge", "Ge", "Ge", "Ge", "Ge", "Si", "Si", "Si", "Si", "Si", "Ge", "Ge", "Ge", "Ge", "Ge", "Si", "Si", "Si", "Si", "Si", "Ge", "Ge", "Ge", "Ge", "Ge", "Si", "Si", "Si", "Si", "Si", "Ge", "Ge", "Ge", "Ge", "Ge", "Si", "Si", "Si", "Si", "Si", "Ge", "Ge", "Ge", "Ge", "Ge", "Si", "Si", "Si", "Si", "Si", "Ge", "Ge", "Ge", "Ge", "Ge", "Si", "Si", "Si", "Si", "Si", "Rh", "Rh", "Ge", "Rh", "Ge", "Rh", "Rh", "Ge", "Si", "Rh", "Ge", "Si", "Rh", "Si", "Si", "Si", "Ge", "Rh", "Rh", "Rh", "Rh", "Pb", "Pb", "Pb", "Pb", "Pb", "Pb", "Pb", "Pb", "Pb", "Rh", "Rh", "Rh", "Rh", "Rh", "Rh", "Rh", "Rh", "Rh", "Pb", "Pb", "Pb", "Pb", "Pb", "Pb", "Pb", "Pb", "Pb", "Rh", "Rh", "Rh", "Rh", "Rh", "Rh", "Rh", "Rh", "Rh", "Pb", "Pb", "Pb"], "cartesian_positions_angstrom": [[-1.479, 1.75, -16.347], [-3.743, 4.031, -16.283], [-5.052, 9.253, -16.258], [1.587, 2.648, -16.329], [-8.046, 8.268, -16.4], [-2.838, 7.016, -16.102], [-7.295, 11.024, -14.58], [-6.094, 6.594, -14.14], [-2.566, 2.911, -14.072], [0.144, 2.056, -14.072], [-0.563, 4.896, -14.042], [-5.194, 3.948, -13.897], [-4.946, 9.283, -13.422], [-3.183, 5.87, -13.293], [-7.658, 8.903, -12.541], [-9.868, 9.71, -12.59], [-1.564, 1.486, -12.542], [-3.11, 8.07, -12.491], [-3.715, 3.6, -12.081], [-9.193, 7.233, -12.018], [-11.46, 7.915, -11.93], [-1.293, 3.805, -11.675], [-5.299, 5.446, -11.38], [-5.687, 7.882, -11.386], [1.613, 3.684, -11.108], [-2.979, 5.685, -10.873], [-7.95, 5.675, -10.773], [0.028, 5.662, -10.493], [-7.8, 10.022, -10.353], [-0.03, 1.946, -10.356], [-6.158, 5.834, -9.208], [-5.682, 9.816, -9.126], [-1.971, 1.896, -9.001], [-9.771, 9.894, -8.992], [-1.75, 5.908, -8.903], [-5.895, 7.813, -7.748], [-9.772, 7.84, -7.679], [-5.911, 3.998, -7.642], [-1.986, 3.897, -7.626], [1.976, 3.927, -7.526], [0.054, 0.002, -6.233], [-3.97, 7.826, -6.276], [-7.812, 7.852, -6.276], [-0.024, 3.915, -6.224], [-3.95, 3.934, -6.244], [0.0, 1.96, -4.852], [-7.841, 5.881, -4.852], [-7.841, 9.802, -4.852], [0.0, 5.881, -4.852], [-3.921, 5.881, -4.852], [-5.881, 9.802, -3.465], [-1.96, 5.881, -3.465], [-5.881, 5.881, -3.465], [1.96, 1.96, -3.465], [-1.96, 1.96, -3.465], [-9.802, 7.841, -2.079], [-5.881, 3.921, -2.079], [-5.881, 7.841, -2.079], [1.96, 3.921, -2.079], [-1.96, 3.921, -2.079], [-3.921, 7.841, -0.693], [0.0, 3.921, -0.693], [-3.921, 3.921, -0.693], [-7.841, 7.841, -0.693], [0.0, 0.0, -0.693], [-7.841, 5.881, 0.693], [0.0, 5.881, 0.693], [-3.921, 5.881, 0.693], [-7.841, 9.802, 0.693], [0.0, 1.96, 0.693], [-1.96, 5.881, 2.079], [1.96, 1.96, 2.079], [-1.96, 1.96, 2.079], [-5.881, 5.881, 2.079], [-5.881, 9.802, 2.079], [-5.881, 3.921, 3.465], [1.96, 3.921, 3.465], [-1.96, 3.921, 3.465], [-5.881, 7.841, 3.465], [-9.802, 7.841, 3.465], [0.0, 3.921, 4.852], [-7.841, 7.841, 4.852], [0.0, 0.0, 4.852], [-3.921, 3.921, 4.852], [-3.921, 7.841, 4.852], [-0.016, 5.89, 6.267], [-7.86, 9.807, 6.199], [0.012, 1.959, 6.278], [-3.886, 5.871, 6.243], [-7.842, 5.871, 6.241], [-5.932, 9.793, 7.584], [-5.848, 5.836, 7.606], [-1.975, 1.988, 7.667], [-9.75, 9.84, 7.67], [-1.963, 5.861, 7.715], [-5.996, 7.81, 8.914], [-9.769, 7.827, 8.947], [-5.855, 3.93, 9.055], [1.913, 3.96, 9.058], [-1.902, 3.899, 9.12], [0.007, 0.761, 10.342], [-7.86, 6.949, 10.34], [-3.887, 3.774, 10.459], [-0.027, 3.801, 10.706], [-3.635, 8.511, 10.716], [-5.925, 7.962, 11.381], [-9.912, 7.505, 11.447], [-7.838, 9.631, 11.555], [2.179, 3.725, 11.645], [-4.312, 5.894, 11.665], [-0.074, 5.961, 12.042], [0.147, 1.902, 12.398], [-2.203, 7.006, 12.597], [-4.827, 9.671, 12.694], [-6.425, 5.513, 12.835], [-0.954, 4.06, 13.261], [-2.03, 1.561, 13.259], [-8.02, 7.948, 13.445], [-9.389, 10.052, 13.51], [-3.316, 3.773, 13.668], [-5.696, 7.545, 13.794], [-10.478, 7.819, 13.858], [-3.859, 6.044, 14.25], [2.968, 4.067, 14.767], [0.209, 5.643, 14.883], [-4.414, 9.042, 14.954], [-5.678, 4.187, 15.453], [0.349, 2.811, 15.594], [-7.146, 9.374, 15.692], [-2.14, 5.107, 16.822], [-4.731, 7.19, 17.054], [-7.665, 6.302, 17.503], [-3.064, 2.19, 17.484], [-9.688, 8.616, 17.631], [3.017, 3.819, 17.59], [-3.334, 6.175, 19.071], [1.859, 4.919, 19.824], [-8.565, 7.457, 19.911], [-5.927, 6.798, 19.744], [-0.794, 5.562, 19.666], [-11.197, 8.165, 19.974], [-2.719, 3.656, 19.766], [-9.216, 10.128, 19.925], [-3.993, 8.716, 19.796], [-5.323, 4.221, 19.431], [-0.088, 2.949, 19.734], [-6.613, 9.432, 19.778], [-4.441, 7.232, 22.028], [0.718, 6.018, 22.01], [-9.656, 8.606, 22.181], [-2.254, 5.115, 22.002], [2.927, 3.83, 22.211], [-7.435, 6.306, 22.086], [-3.336, 6.158, 24.294], [1.9, 4.866, 24.6], [-8.556, 7.473, 24.392], [-5.945, 6.819, 24.354], [-0.699, 5.506, 24.315], [-11.18, 8.124, 24.457], [-2.67, 3.529, 24.258], [-9.205, 10.102, 24.508], [-3.987, 8.772, 24.4], [-5.281, 4.193, 24.449], [-0.069, 2.902, 24.483], [-6.597, 9.43, 24.49]]}, "structure_relaxed_in_r2scan": {"lattice_angstrom": [[3.921, 3.921, 0.0], [-11.762, 7.841, 0.0], [5.857, -3.333, 43.127]], "species": ["Pb", "Pb", "Pb", "Pb", "Pb", "Pb", "Pb", "Pb", "Rh", "Rh", "Pb", "Rh", "Rh", "Rh", "Rh", "Si", "Si", "Si", "Si", "Si", "Rh", "Rh", "Rh", "Ge", "Rh", "Ge", "Rh", "Ge", "Ge", "Ge", "Si", "Si", "Si", "Si", "Si", "Ge", "Ge", "Ge", "Ge", "Ge", "Si", "Si", "Si", "Si", "Si", "Ge", "Ge", "Ge", "Ge", "Ge", "Si", "Si", "Si", "Si", "Si", "Ge", "Ge", "Ge", "Ge", "Ge", "Si", "Si", "Si", "Si", "Si", "Ge", "Ge", "Ge", "Ge", "Ge", "Si", "Si", "Si", "Si", "Si", "Ge", "Ge", "Ge", "Ge", "Ge", "Si", "Si", "Si", "Si", "Si", "Ge", "Ge", "Ge", "Ge", "Ge", "Si", "Si", "Si", "Si", "Si", "Ge", "Ge", "Ge", "Ge", "Ge", "Si", "Si", "Si", "Si", "Si", "Rh", "Rh", "Ge", "Rh", "Ge", "Rh", "Rh", "Ge", "Si", "Rh", "Ge", "Si", "Rh", "Si", "Si", "Si", "Ge", "Rh", "Rh", "Rh", "Rh", "Pb", "Pb", "Pb", "Pb", "Pb", "Pb", "Pb", "Pb", "Pb", "Rh", "Rh", "Rh", "Rh", "Rh", "Rh", "Rh", "Rh", "Rh", "Pb", "Pb", "Pb", "Pb", "Pb", "Pb", "Pb", "Pb", "Pb", "Rh", "Rh", "Rh", "Rh", "Rh", "Rh", "Rh", "Rh", "Rh", "Pb", "Pb", "Pb"], "cartesian_positions_angstrom": [[-1.502, 1.721, -16.372], [-3.744, 4.061, -16.26], [-5.139, 9.422, -16.183], [1.564, 2.579, -16.432], [-8.003, 8.31, -16.686], [-2.886, 7.075, -15.961], [-7.425, 10.924, -14.528], [-6.249, 6.626, -14.185], [-2.53, 2.89, -14.06], [0.189, 1.915, -14.138], [-0.525, 4.869, -14.072], [-5.134, 4.071, -13.885], [-4.969, 9.294, -13.382], [-3.114, 5.892, -13.263], [-7.675, 8.879, -12.504], [-9.888, 9.691, -12.555], [-1.511, 1.489, -12.541], [-3.1, 8.108, -12.537], [-3.679, 3.596, -12.072], [-9.177, 7.209, -11.952], [-11.437, 7.896, -11.898], [-1.276, 3.847, -11.693], [-5.288, 5.461, -11.375], [-5.672, 7.868, -11.4], [1.608, 3.69, -11.112], [-2.954, 5.673, -10.838], [-7.933, 5.629, -10.743], [0.016, 5.638, -10.486], [-7.738, 10.007, -10.303], [-0.052, 1.978, -10.351], [-6.139, 5.822, -9.18], [-5.642, 9.778, -9.086], [-1.969, 1.89, -8.98], [-9.753, 9.908, -8.994], [-1.747, 5.928, -8.862], [-5.88, 7.793, -7.719], [-9.774, 7.833, -7.692], [-5.892, 4.012, -7.604], [-1.999, 3.895, -7.622], [1.968, 3.923, -7.514], [0.053, 0.001, -6.23], [-3.954, 7.825, -6.255], [-7.816, 7.851, -6.273], [-0.032, 3.911, -6.216], [-3.94, 3.936, -6.222], [0.0, 1.96, -4.852], [-7.841, 5.881, -4.852], [-7.841, 9.802, -4.852], [0.0, 5.881, -4.852], [-3.921, 5.881, -4.852], [-5.881, 9.802, -3.465], [-1.96, 5.881, -3.465], [-5.881, 5.881, -3.465], [1.96, 1.96, -3.465], [-1.96, 1.96, -3.465], [-9.802, 7.841, -2.079], [-5.881, 3.921, -2.079], [-5.881, 7.841, -2.079], [1.96, 3.921, -2.079], [-1.96, 3.921, -2.079], [-3.921, 7.841, -0.693], [0.0, 3.921, -0.693], [-3.921, 3.921, -0.693], [-7.841, 7.841, -0.693], [0.0, 0.0, -0.693], [-7.841, 5.881, 0.693], [0.0, 5.881, 0.693], [-3.921, 5.881, 0.693], [-7.841, 9.802, 0.693], [0.0, 1.96, 0.693], [-1.96, 5.881, 2.079], [1.96, 1.96, 2.079], [-1.96, 1.96, 2.079], [-5.881, 5.881, 2.079], [-5.881, 9.802, 2.079], [-5.881, 3.921, 3.465], [1.96, 3.921, 3.465], [-1.96, 3.921, 3.465], [-5.881, 7.841, 3.465], [-9.802, 7.841, 3.465], [0.0, 3.921, 4.852], [-7.841, 7.841, 4.852], [0.0, 0.0, 4.852], [-3.921, 3.921, 4.852], [-3.921, 7.841, 4.852], [-0.02, 5.896, 6.254], [-7.864, 9.805, 6.198], [0.002, 1.957, 6.267], [-3.881, 5.871, 6.234], [-7.825, 5.88, 6.234], [-5.919, 9.804, 7.559], [-5.834, 5.85, 7.603], [-1.984, 2.006, 7.645], [-9.765, 9.848, 7.656], [-1.963, 5.877, 7.699], [-5.92, 7.84, 8.899], [-9.748, 7.824, 8.935], [-5.858, 3.948, 9.048], [1.931, 3.979, 9.023], [-1.913, 3.91, 9.101], [-0.005, 0.627, 10.328], [-7.813, 7.008, 10.234], [-3.903, 3.831, 10.45], [-0.103, 3.829, 10.735], [-3.604, 8.593, 10.713], [-5.908, 8.136, 11.368], [-9.924, 7.304, 11.422], [-7.956, 9.592, 11.518], [2.085, 3.695, 11.596], [-4.319, 5.989, 11.618], [-0.094, 5.994, 12.016], [0.135, 1.818, 12.335], [-2.215, 7.055, 12.545], [-4.786, 9.683, 12.792], [-6.398, 5.566, 12.827], [-0.989, 4.067, 13.216], [-2.053, 1.519, 13.224], [-8.05, 7.975, 13.464], [-9.42, 10.101, 13.506], [-3.348, 3.785, 13.609], [-5.685, 7.582, 13.8], [-10.485, 7.827, 13.817], [-3.855, 6.041, 14.24], [2.98, 4.11, 14.759], [0.184, 5.681, 14.837], [-4.382, 9.051, 15.001], [-5.691, 4.202, 15.393], [0.344, 2.848, 15.576], [-7.138, 9.397, 15.692], [-2.25, 5.118, 16.669], [-4.767, 7.304, 17.137], [-7.707, 6.389, 17.532], [-3.106, 2.151, 17.43], [-9.733, 8.641, 17.801], [3.072, 3.752, 17.567], [-3.343, 6.168, 19.018], [1.853, 4.883, 19.674], [-8.607, 7.45, 20.022], [-5.957, 6.82, 19.736], [-0.824, 5.554, 19.622], [-11.251, 8.173, 20.155], [-2.723, 3.653, 19.668], [-9.251, 10.142, 20.1], [-4.002, 8.727, 19.822], [-5.346, 4.229, 19.353], [-0.108, 2.938, 19.708], [-6.651, 9.439, 19.914], [-4.47, 7.212, 22.028], [0.731, 5.998, 21.866], [-9.67, 8.594, 22.317], [-2.265, 5.079, 21.957], [2.868, 3.868, 22.374], [-7.473, 6.275, 22.15], [-3.328, 6.093, 24.224], [1.89, 4.835, 24.919], [-8.542, 7.438, 24.522], [-5.94, 6.763, 24.348], [-0.641, 5.44, 24.148], [-11.182, 8.081, 24.599], [-2.654, 3.437, 24.15], [-9.204, 10.079, 24.646], [-3.987, 8.712, 24.475], [-5.274, 4.13, 24.369], [-0.07, 2.857, 24.6], [-6.591, 9.389, 24.606]]}}], "notes_on_the_results": {"notes": ["in its cell the two crystals have mixed, so the interface isn't abrupt: the barrier there is that of the mixed layer found, and not of the contact's own crystal and face, and the interface energy includes the heat of that reaction, as far as this thin cell and short search let it go", "the search could add or remove atoms at the chemical potentials given, as if from a reservoir, and the interface energy includes what that gained; had the two crystals been their only source, with pure elements left over, the same cells would give −0.84 J/m², or less if those elements reacted in turn"]}, "run_times": ["structure search with the learned potential PET-MAD, 3 runs (165 to 211 atoms): 745 to 1,323 s each on 16 vCPUs (AMD EPYC).", "r²SCAN relaxation in our DFT code (165 atoms): 663 s on 16 vCPUs (Intel Xeon).", "r²SCAN single point in our DFT code (165 atoms): 1,884 s on 16 vCPUs (Intel Xeon)."]}